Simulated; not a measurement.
{"formula": "CaAlTaO5", "space_group": "C2/c", "property": "refractive index and optical absorption", "method": {"name": "r²SCAN by independent particles, moved to HSE06's gap, without excitons, local fields, phonons or spin–orbit coupling", "program": "dft", "known_error": "In our tests on 54 crystals with direct gaps over 1.2 eV, it missed the refractive index measured below the gap by 3% on average, while Abbe numbers were about a quarter too high, and absorption near the edge was often only half the measured."}, "notes": ["The onsets share the error of HSE06's gap. In our tests on 35 oxides of early transition metals to which it gave over 4 eV, HSE06's gap was always wider than the measured one, mostly an edge of absorption, by 1.0 eV on average.", "The remaining notes are on the crystal's structure and ground state.", "In a wide-gap oxide of Ti, V, Nb, Ta, Mo or W, the gap in r²SCAN is typically 0 to 15% below the measured edge of absorption, by our tests."], "structure": {"cell": {"a": 6.718, "b": 8.938, "c": 7.368, "beta": 114.4}, "sites": [["Ca", "4e", 0, 0.3325, 0.25], ["Al", "4e", 0, 0.6835, 0.25], ["Ta", "4a", 0, 0, 0], ["O", "4e", 0, 0.0744, 0.25], ["O", "8f", 0.1038, 0.2038, 0.6128], ["O", "8f", 0.1913, 0.4418, 0.9127]], "relaxed_in": "r²SCAN", "starting_structure": "a calculated one from the Materials Project"}, "values": {"refractive_index_at_long_wavelengths": 1.87, "electronic_permittivity": 3.51, "refractive_index_at_589_nm": 1.91, "refractive_index_at_589_nm_by_polarisation": {"along b": 1.9, "perpendicular to the bc plane": 1.91, "along c": 1.91}, "birefringence_at_long_wavelengths": 0.013, "birefringence_at_589_nm": 0.019, "abbe_number": 39, "onset_of_direct_absorption_at_1_per_μm_eV": 5.87, "onset_above_band_gap_eV": 0.29, "onset_of_direct_absorption_at_10_per_μm_eV": 6.17, "direct_absorption_at_589_nm_per_μm": 0, "efficiency_of_an_ideal_solar_cell_0.5_μm_thick_by_direct_absorption_percent": 0.0}, "ground_state": {"method": "r²SCAN", "program": "dft", "energy_above_hull_meV_per_atom": 6, "magnetic_order": "none"}, "notes_on_the_results": {"notes": ["Every transition is moved up by 1.09 eV, which makes the least direct gap 5.65 eV, as in HSE06. The band gap in HSE06 is 5.58 eV, and without phonons nothing is absorbed between the two.", "The transition across r²SCAN's least direct gap, at Γ, is forbidden or nearly so: its Kane energy 2|p|²/m is under 0.01 eV. The first transition at that point whose mean Kane energy is 1 eV or more lies 0.76 eV higher.", "The polarisations' onsets lie close together: their spread, from where one reaches 1 per μm to where all do, is 0.06 eV.", "Up to 13 eV, the mean ε₂, smoothed, has peaks of 6.2 at 6.9 eV and 3.5 at 12.0 eV."]}, "run_times": {"this_property": ["HSE06 single point with band energies (16 atoms, 30 k-points, bands at 2 k-points): 33 s on 16 vCPUs (AMD EPYC).", "r²SCAN single point with independent-particle optics, 2 runs (16 atoms, 100 k-points): 14 s (1 k-point for the optics, 50 empty bands) and 3.0 min (66 empty bands) on 4 vCPUs (AMD EPYC).", "Together these used 22 vCPU-minutes."]}}